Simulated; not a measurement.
{"formula": "Sc3RhPt3", "space_group": "R-3", "property": "Bader charges", "method": {"name": "r²SCAN, with Bader's analysis of the density", "program": "our DFT code", "known_error": "In our tests on over 100 crystals, our DFT code's and VASP's mean charges of an element differed by 0.01 e in the median, and by about 0.3 e at most, in perchlorates, where our DFT code's match a calculation with all the electrons."}, "notes": ["Sites are numbered by element in the order of the structure's list, and are given only where an element's atoms differ by 0.05 e or more.", "A Bader charge is not an oxidation state: in a salt it's usually smaller, and in an alloy it also counts how the atoms share the space.", "Our own script averages the atoms' charges, and gives any maximum of the density on a bond between two like atoms of a non-metal or metalloid to those atoms.", "Electrons between the atoms, as in an electride, count as an atom's unless the density has a maximum there.", "The values leave out spin–orbit coupling."], "structure": {"cell": {"a": 12.232, "c": 5.555}, "sites": [["Sc", "18f", 0.0389, 0.2116, 0.2308], ["Rh", "3a", 0, 0, 0], ["Rh", "3b", 0, 0, 0.5], ["Pt", "18f", 0.0444, 0.2566, 0.7164]], "relaxed_in": "r²SCAN", "starting_structure": "a calculated one, made by putting other elements into a structure from the Materials Project or the Crystallography Open Database and relaxing it with the learned potential PET-OMat"}, "values": {"mean_charges_e": {"Sc": 1.67, "Rh": -0.91, "Pt": -1.36}, "charges_of_unlike_sites_e": {"Rh1": -1.06, "Rh2": -0.77}, "mean_basin_volumes_Å3": {"Sc": 9.9, "Rh": 19.8, "Pt": 23.5}}, "ground_state": {"method": "r²SCAN", "program": "our DFT code", "energy_above_hull_meV_per_atom": 16, "magnetic_order": "none"}, "run_times": {"this_property": ["Our DFT code, r²SCAN single point with Bader charges (14 atoms, 490 k-points): 20 s on 16 vCPUs (AMD EPYC)."]}}